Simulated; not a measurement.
{"formula": "Ca2Pd5Ga4", "space_group": "Fmmm", "property": "optical response and colour of a metal", "method": {"name": "r²SCAN", "program": "dft", "known_error": "In our tests on 21 metals, its reflectance near 633 nm missed the measured one by 4 percentage points in the median, but by 19 to 28 in copper, TiN and AuAl₂, and in an earlier test by 38 in VN."}, "notes": ["The spectrum is that of independent particles, without local fields or spin–orbit coupling. The free electrons' damping isn't calculated, but taken as 0.1 eV. The transitions between bands are smeared by 0.1 eV, and their lifetimes, which would smooth peaks and dips, are left out.", "A reflectance is a flat surface's at normal incidence, and the colour is that of its mirror reflection in daylight. They and ε are means over polarisations. The film is free-standing and has that mean ε, and the sunlight is AM1.5G. The sphere is far smaller than the wavelength, and a value for a range is a mean over photon energy.", "The lowest plasmon is taken as the first energy at which ε₁ rises through zero with an ε₂ under 2, or under 5 if that zero is sharp. The strongest peak of energy loss can lie far higher. Over 8 eV ε₁ often grazes zero, so the plasmon can be many eV wide, and another zero could have counted. Its energy hasn't been tested against measurement."], "values": {"unscreened_plasma_energy_of_free_electrons_eV": 3.8, "least_unscreened_plasma_energy_over_polarisations_eV": 2.86, "polarisation_of_plasmon_and_onset": "along c", "lowest_plasmon_eV": 11.83, "interband_onset_eV": null, "reflectance_percent": {"450 nm": 52, "550 nm": 61, "633 nm": 63, "650 nm": 63}, "permittivity_at_633_nm": {"ε1": -7.8, "ε2": 12}, "interband_ε2": {"0.5 eV": 90, "0.75 eV": 56, "1 eV": 43, "1.25 eV": 26, "1.5 eV": 18, "2 eV": 12, "3 eV": 6.6, "5 eV": 5.1}, "plasmonic_quality_−ε1/ε2_at_633_nm": 0.63, "colour_CIELAB": {"L*": 82, "a*": -1, "b*": 8, "C*": 8}, "sunlight_absorbed_by_an_opaque_piece_percent": 38, "daylight_through_a_10_nm_film_percent": 38, "width_of_hyperbolic_range_eV": 0.0, "absorption_of_a_small_sphere_in_water_um2_per_um3": {"400 to 700 nm": 24, "700 to 1350 nm": 4.8}, "mean_interband_ε2_from_800_to_2500_nm": 42}, "structure": {"cell": {"a": 5.67, "b": 9.582, "c": 15.234}, "sites": [["Ca", "8i", 0, 0, 0.3725], ["Pd", "4a", 0, 0, 0], ["Pd", "8e", 0.25, 0.25, 0], ["Pd", "8f", 0.25, 0.25, 0.25], ["Ga", "16m", 0, 0.1587, 0.1292]], "relaxed_in": "r²SCAN", "starting_structure": "a calculated one from the Alexandria database"}, "ground_state": {"method": "r²SCAN", "program": "dft", "energy_above_hull_meV_per_atom": 46, "magnetic_order": "none"}, "notes_on_the_results": {"notes": ["The free electrons' plasma energy is 3.80 eV (2.9 along a, 2.9 along b and 5.1 along c). The plasmon is given for light polarised along c, where the crystal conducts best. With the transitions between bands, the lowest plasmon lies at 11.83 eV, where that polarisation's ε₁ rises through zero and ε₂, with the free electrons' part, is 1.2.", "For light polarised along c, the ε₂ of the transitions between bands is already over 1 at 0.3 eV, the lowest energy that is looked at, so no onset is given. A clear window, in which it stays under 1 just above the plasmon, is looked for only where the plasmon lies under 5 eV.", "At 633 nm, by axis, ε is 1.0 + 16i along a, −3.7 + 13i along b and −21 + 8.0i along c. Depending on the polarisation, it reflects 49% along a, 53% along b and 86% along c, a contrast of 37 points.", "Between 0.5 and 5 eV, a small sphere of it in water absorbs with its most prominent peak at 3.01 eV, where its cross-section for each volume is 49 μm² per μm³ and ε is −4.0 + 3.9i for the polarisation that absorbs most. By 5 eV that cross-section has risen further, to 81. The sphere's plasmon needs ε₁ near −3.5 and a small ε₂.", "From 2.41 eV to 4.39 eV, ε₁ is negative for one polarisation and positive for another, and that is the widest of several such stretches. But to count as hyperbolic it has to be larger in size than ε₂ in both, and no such range is 0.05 eV wide. Within that stretch it comes nearest at 3.44 eV, where ε is 0.70 + 8.1i along a, 2.0 + 7.2i along b and −3.5 + 5.5i along c."]}, "run_times": {"this_property": ["r²SCAN single point with independent-particle optics (11 atoms, 300 k-points, 150-point k-mesh for the optics, 179 bands, k·p interpolation between the k-points): 2.1 min on 4 vCPUs (AMD EPYC)."]}}